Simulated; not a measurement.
{"formula": "CeMg2TiN4", "space_group": "Pmn2_1", "property": "effective masses", "method": {"name": "r²SCAN without spin–orbit coupling or phonons, as the bare bands' conductivity masses, averaged over each edge's carriers at 300 K", "program": "The DFT code and BoltzTraP2 26.3.1"}, "notes": ["A carrier's mass is the harmonic mean over directions.", "The distance to the next band is the least at one k-point, among the states within 0.1 eV of the edge.", "Coordinates of k are in the reciprocal axes of the conventional cell.", "The remaining notes are on the crystal's structure and ground state.", "The gap in r²SCAN is typically 20 to 30% too narrow, by our tests."], "caution": "Some of these results are doubtful; see the notes after them.", "structure": {"cell": {"a": 7.492, "b": 6.283, "c": 4.596}, "sites": [["Ce", "2a", 0, 0.1767, 0], ["Mg", "4b", 0.241, 0.6647, 0.0024], ["Ti", "2a", 0, 0.8103, 0.5302], ["N", "2a", 0, 0.1317, 0.4968], ["N", "2a", 0, 0.825, 0.9558], ["N", "4b", 0.2251, 0.6658, 0.4832]], "relaxed_in": "r²SCAN", "starting_structure": "a calculated one from the Alexandria database"}, "values": {"electron_mass_mₑ": 10, "electron_masses_by_direction_mₑ": {"along a": 5.3, "along b": 16, "along c": 26}, "electron_density_of_states_mass_mₑ": 13, "effective_density_of_conduction_states_at_300_K_per_cm3": 1.1e+21, "conduction_bottom_at": "zone-boundary point k = (0, 0.5, 0)", "distance_to_the_next_conduction_band_eV": 0.0, "hole_mass_mₑ": 1.1, "hole_masses_by_direction_mₑ": {"along c": 0.44, "along a": 5.2, "along b": 7.3}, "hole_density_of_states_mass_mₑ": 2.2, "effective_density_of_valence_states_at_300_K_per_cm3": 7.9e+19, "valence_top_at": "zone-boundary point k = (0, 0.5, 0)", "distance_to_the_next_valence_band_eV": 0.01}, "ground_state": {"method": "r²SCAN", "program": "dft", "energy_above_hull_meV_per_atom": 65, "magnetic_order": "none"}, "notes_on_the_results": {"notes": ["The gap of these bands, 1.60 eV, is well under HSE06's with spin–orbit coupling, 2.70, so their edges may be other states than the real ones, or have other shapes.", "The conduction band may be cerium's 4f, which r²SCAN misplaces."], "on_the_method": {"known_error": "We have no test on bands as narrow as its electrons', whose masses depend strongly on the functional, and whose real carriers often hop as small polarons."}}, "run_times": {"this_property": ["r²SCAN single point with band energies (16 atoms, 54 k-points, bands at 54 k-points): 39 s on 4 vCPUs (Intel Xeon).", "r²SCAN single point with band energies, 5 runs (16 atoms, 54 k-points): from 15 s (bands at 320 k-points) to 31 s (bands at 277 k-points) on 16 vCPUs, summing to 2.0 min.", "BoltzTraP2, band interpolation and Boltzmann transport (16 atoms, 16 bands, 778 irreducible k-points): 44 s on 4 vCPUs (AMD EPYC).", "Together these used 38 vCPU-minutes."]}}